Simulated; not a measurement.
{"series": "ZrO2 with n Ba on cation sites and n Mo on cation sites, in a cell of 32 formula units, stress-free", "what_changes": "the number n", "about": "These values are gathered from the members' own records, and the series may have further members that aren't given here. A pair of members is compared in the methods that have both. The methods disagree on it if two put it in opposite orders, each by more than any stated margin, and it's otherwise too close to tell if one is within that margin. Signs are counted likewise. A percentage is null where the mean size is within the margin. Agreement between methods doesn't show that they're right.", "quantities": [{"quantity": "the monoclinic (P2₁/c) phase's energy over the polar phase's, in meV per formula unit", "methods_and_checks": ["DFT, from structures that the learned potential PET-MAD proposed. Each semilocal functional has its own relaxations, and any other method is a single point on those of r²SCAN+rVV10. The nearest checks against measurements follow, for r²SCAN+rVV10. The tetragonal phase's energy over the monoclinic's at 0 K, against the heats of that change in hot HfO2 and ZrO2: 28% too high on 2 values (mark 30%); the change is 98% off. This missed our marks. Whether the dopants with which one lab found a high remanent polarisation (Y, La, Sr, Ba, Nd, Sm and Er) favour polar over monoclinic HfO2, at 6.25%, more than those with a low one (Al, Ga, In, Mg, Co and Ni): 42 of 42 pairs go the right way. This met our marks. The order within either group wasn't tested. Which way HfO2's phases move with more Y, Sr, Ba, Mg or Ce, against experiment: 5 of 6 go the right way. This met our marks. The wrong one is Mg's."], "members": [{"member": "n = 0 (Zr32O64)", "r²SCAN+rVV10": -34.2, "r²SCAN": -50.4, "PBEsol": -52.7, "LDA": -39.5, "HSE06": -62.7, "RPA@r²SCAN": -39.3}, {"member": "n = 1 (Zr30BaMoO64)", "r²SCAN+rVV10": -22.5, "r²SCAN": -33.8, "PBEsol": -39.2, "LDA": -29.1, "HSE06": -42.4}, {"member": "n = 2 (Zr28Ba2Mo2O64)", "note": "No value, as the polar phase relaxed to a structure nearer to the tetragonal phase."}], "agreement": {"margin": 2.0, "all methods": {"on_each_member's_sign": {"agree": 2, "disagree": 0}, "on_each_pair's_order": {"agree": 1, "disagree": 0}}, "r²SCAN against r²SCAN+rVV10": {"on_each_member's_sign": {"agree": 2, "disagree": 0}, "on_each_pair's_order": {"agree": 1, "disagree": 0}, "mean_difference": -13.7, "mean_absolute_difference_as_percent_of_the_mean_size": 48.5, "mean_absolute_difference_in_changes_between_members_as_percent_of_their_mean_size": 41.9}, "PBEsol against r²SCAN+rVV10": {"on_each_member's_sign": {"agree": 2, "disagree": 0}, "on_each_pair's_order": {"agree": 1, "disagree": 0}, "mean_difference": -17.6, "mean_absolute_difference_as_percent_of_the_mean_size": 62.1, "mean_absolute_difference_in_changes_between_members_as_percent_of_their_mean_size": 15.4}, "LDA against r²SCAN+rVV10": {"on_each_member's_sign": {"agree": 2, "disagree": 0}, "on_each_pair's_order": {"agree": 1, "disagree": 0}, "mean_difference": -5.95, "mean_absolute_difference_as_percent_of_the_mean_size": 21.0, "mean_absolute_difference_in_changes_between_members_as_percent_of_their_mean_size": 11.1}, "HSE06 against r²SCAN+rVV10": {"on_each_member's_sign": {"agree": 2, "disagree": 0}, "on_each_pair's_order": {"agree": 1, "disagree": 0}, "mean_difference": -24.2, "mean_absolute_difference_as_percent_of_the_mean_size": 85.4, "mean_absolute_difference_in_changes_between_members_as_percent_of_their_mean_size": 73.5}}}, {"quantity": "the tetragonal (P4₂/nmc) phase's energy over the polar phase's, in meV per formula unit", "methods_and_checks": ["DFT, from structures that the learned potential PET-MAD proposed. Each semilocal functional has its own relaxations, and any other method is a single point on those of r²SCAN+rVV10. The nearest checks against measurements follow, for r²SCAN+rVV10. The tetragonal phase's energy over the monoclinic's at 0 K, against the heats of that change in hot HfO2 and ZrO2: 28% too high on 2 values (mark 30%); the change is 98% off. This missed our marks. Whether the dopants with which one lab found a high remanent polarisation (Y, La, Sr, Ba, Nd, Sm and Er) favour polar over monoclinic HfO2, at 6.25%, more than those with a low one (Al, Ga, In, Mg, Co and Ni): 42 of 42 pairs go the right way. This met our marks. The order within either group wasn't tested. Which way HfO2's phases move with more Y, Sr, Ba, Mg or Ce, against experiment: 5 of 6 go the right way. This met our marks. The wrong one is Mg's."], "members": [{"member": "n = 0 (Zr32O64)", "r²SCAN+rVV10": 26.8, "r²SCAN": 30.4, "PBEsol": 26.0, "LDA": 10.1, "HSE06": 31.7, "RPA@r²SCAN": 24.3}, {"member": "n = 1 (Zr30BaMoO64)", "r²SCAN+rVV10": 0.5, "r²SCAN": 2.7, "PBEsol": 2.7, "LDA": -7.0, "HSE06": 1.0}, {"member": "n = 2 (Zr28Ba2Mo2O64)", "note": "No value, as the polar phase relaxed to a structure nearer to the tetragonal phase."}], "agreement": {"margin": 2.0, "all methods": {"on_each_member's_sign": {"agree": 1, "disagree": 1}, "on_each_pair's_order": {"agree": 1, "disagree": 0}}, "r²SCAN against r²SCAN+rVV10": {"on_each_member's_sign": {"agree": 1, "disagree": 0, "too_close_to_tell": 1}, "on_each_pair's_order": {"agree": 1, "disagree": 0}, "mean_difference": 2.9, "mean_absolute_difference_as_percent_of_the_mean_size": 21.2, "mean_absolute_difference_in_changes_between_members_as_percent_of_their_mean_size": 5.3}, "PBEsol against r²SCAN+rVV10": {"on_each_member's_sign": {"agree": 1, "disagree": 0, "too_close_to_tell": 1}, "on_each_pair's_order": {"agree": 1, "disagree": 0}, "mean_difference": 0.7, "mean_absolute_difference_as_percent_of_the_mean_size": 11.0, "mean_absolute_difference_in_changes_between_members_as_percent_of_their_mean_size": 11.4}, "LDA against r²SCAN+rVV10": {"on_each_member's_sign": {"agree": 1, "disagree": 0, "too_close_to_tell": 1}, "on_each_pair's_order": {"agree": 1, "disagree": 0}, "mean_difference": -12.1, "mean_absolute_difference_as_percent_of_the_mean_size": 88.6, "mean_absolute_difference_in_changes_between_members_as_percent_of_their_mean_size": 35.0}, "HSE06 against r²SCAN+rVV10": {"on_each_member's_sign": {"agree": 1, "disagree": 0, "too_close_to_tell": 1}, "on_each_pair's_order": {"agree": 1, "disagree": 0}, "mean_difference": 2.7, "mean_absolute_difference_as_percent_of_the_mean_size": 19.8, "mean_absolute_difference_in_changes_between_members_as_percent_of_their_mean_size": 16.7}}}, {"quantity": "the polar phase's gap, in eV", "methods_and_checks": ["DFT, from structures that the learned potential PET-MAD proposed. Each semilocal functional has its own relaxations, and any other method is a single point on those of r²SCAN+rVV10. The gap counts a defect's level. The nearest checks against measurements follow. The HSE06 gap, against a film of Hf0.5Zr0.5O2: 6% too high on 1 value (mark 10%). This met our marks."], "members": [{"member": "n = 0 (Zr32O64)", "r²SCAN+rVV10": 4.4, "r²SCAN": 4.4, "PBEsol": 3.87, "LDA": 3.9, "HSE06": 5.52, "G₀W₀@r²SCAN": 5.76}, {"member": "n = 1 (Zr30BaMoO64)", "r²SCAN+rVV10": 2.0, "r²SCAN": 2.17, "PBEsol": 1.74, "LDA": 1.64, "HSE06": 2.97}, {"member": "n = 2 (Zr28Ba2Mo2O64)", "note": "No value, as the polar phase relaxed to a structure nearer to the tetragonal phase."}], "agreement": {"margin": 0.03, "all methods": {"on_each_member's_sign": {"agree": 2, "disagree": 0}, "on_each_pair's_order": {"agree": 1, "disagree": 0}}, "r²SCAN against r²SCAN+rVV10": {"on_each_member's_sign": {"agree": 2, "disagree": 0}, "on_each_pair's_order": {"agree": 1, "disagree": 0}, "mean_difference": 0.085, "mean_absolute_difference_as_percent_of_the_mean_size": 2.7, "mean_absolute_difference_in_changes_between_members_as_percent_of_their_mean_size": 7.1}, "PBEsol against r²SCAN+rVV10": {"on_each_member's_sign": {"agree": 2, "disagree": 0}, "on_each_pair's_order": {"agree": 1, "disagree": 0}, "mean_difference": -0.395, "mean_absolute_difference_as_percent_of_the_mean_size": 12.3, "mean_absolute_difference_in_changes_between_members_as_percent_of_their_mean_size": 11.3}, "LDA against r²SCAN+rVV10": {"on_each_member's_sign": {"agree": 2, "disagree": 0}, "on_each_pair's_order": {"agree": 1, "disagree": 0}, "mean_difference": -0.43, "mean_absolute_difference_as_percent_of_the_mean_size": 13.4, "mean_absolute_difference_in_changes_between_members_as_percent_of_their_mean_size": 5.8}, "HSE06 against r²SCAN+rVV10": {"on_each_member's_sign": {"agree": 2, "disagree": 0}, "on_each_pair's_order": {"agree": 1, "disagree": 0}, "mean_difference": 1.04, "mean_absolute_difference_as_percent_of_the_mean_size": 32.7, "mean_absolute_difference_in_changes_between_members_as_percent_of_their_mean_size": 6.2}}}, {"quantity": "the barrier to uniform reversal by the tetragonal structure, in meV per formula unit", "methods_and_checks": ["DFT, from structures that the learned potential PET-MAD proposed. Each semilocal functional has its own relaxations, and any other method is a single point on those of r²SCAN+rVV10. A barrier is its top over the starting state, so it leaves out the larger climb from any lower structure on the way. Barriers have no measured values. The nearest checks against measurements follow, for r²SCAN+rVV10. The steepest slope of a uniform reversal's energy against its polarisation, on the route where it's least, against the coercive fields along c of (111) HfO2 films with Ce, Y or Zr: 7.7 times as large on 5 values (mark 50%). This missed our marks. Films switch by nuclei and moving walls."], "members": [{"member": "n = 0 (Zr32O64)", "r²SCAN+rVV10": 42.2, "r²SCAN": 40.8, "PBEsol": 41.5, "LDA": 39.0, "HSE06": 41.1, "RPA@r²SCAN": 45.6}, {"member": "n = 1 (Zr30BaMoO64)", "r²SCAN+rVV10": 26.0, "r²SCAN": 21.8, "PBEsol": 27.3, "LDA": 28.9, "HSE06": 20.2}, {"member": "n = 2 (Zr28Ba2Mo2O64)", "note": "No value, as the polar phase relaxed to a structure nearer to the tetragonal phase."}], "agreement": {"margin": 2.0, "all methods": {"on_each_member's_sign": {"agree": 2, "disagree": 0}, "on_each_pair's_order": {"agree": 1, "disagree": 0}}, "r²SCAN against r²SCAN+rVV10": {"on_each_member's_sign": {"agree": 2, "disagree": 0}, "on_each_pair's_order": {"agree": 1, "disagree": 0}, "mean_difference": -2.8, "mean_absolute_difference_as_percent_of_the_mean_size": 8.2, "mean_absolute_difference_in_changes_between_members_as_percent_of_their_mean_size": 17.3}, "PBEsol against r²SCAN+rVV10": {"on_each_member's_sign": {"agree": 2, "disagree": 0}, "on_each_pair's_order": {"agree": 1, "disagree": 0}, "mean_difference": 0.3, "mean_absolute_difference_as_percent_of_the_mean_size": 2.9, "mean_absolute_difference_in_changes_between_members_as_percent_of_their_mean_size": 12.3}, "LDA against r²SCAN+rVV10": {"on_each_member's_sign": {"agree": 2, "disagree": 0}, "on_each_pair's_order": {"agree": 1, "disagree": 0}, "mean_difference": -0.15, "mean_absolute_difference_as_percent_of_the_mean_size": 8.9, "mean_absolute_difference_in_changes_between_members_as_percent_of_their_mean_size": 37.7}, "HSE06 against r²SCAN+rVV10": {"on_each_member's_sign": {"agree": 2, "disagree": 0}, "on_each_pair's_order": {"agree": 1, "disagree": 0}, "mean_difference": -3.45, "mean_absolute_difference_as_percent_of_the_mean_size": 10.1, "mean_absolute_difference_in_changes_between_members_as_percent_of_their_mean_size": 29.0}}}, {"quantity": "the barrier to uniform reversal across the cation planes, in meV per formula unit", "methods_and_checks": ["DFT, from structures that the learned potential PET-MAD proposed. Each semilocal functional has its own relaxations, and any other method is a single point on those of r²SCAN+rVV10. A barrier is its top over the starting state, so it leaves out the larger climb from any lower structure on the way. Barriers have no measured values. The nearest checks against measurements follow, for r²SCAN+rVV10. The steepest slope of a uniform reversal's energy against its polarisation, on the route where it's least, against the coercive fields along c of (111) HfO2 films with Ce, Y or Zr: 7.7 times as large on 5 values (mark 50%). This missed our marks. Films switch by nuclei and moving walls."], "members": [{"member": "n = 0 (Zr32O64)", "r²SCAN+rVV10": 129.1, "r²SCAN": 142.4, "PBEsol": 134.8, "LDA": 130.7, "HSE06": 163.8, "RPA@r²SCAN": 144.0}, {"member": "n = 1 (Zr30BaMoO64)", "r²SCAN+rVV10": 116.2, "r²SCAN": 130.6, "PBEsol": 118.5, "LDA": 115.5, "HSE06": 146.6}, {"member": "n = 2 (Zr28Ba2Mo2O64)", "note": "No value, as the polar phase relaxed to a structure nearer to the tetragonal phase."}], "agreement": {"margin": 2.0, "all methods": {"on_each_member's_sign": {"agree": 2, "disagree": 0}, "on_each_pair's_order": {"agree": 1, "disagree": 0}}, "r²SCAN against r²SCAN+rVV10": {"on_each_member's_sign": {"agree": 2, "disagree": 0}, "on_each_pair's_order": {"agree": 1, "disagree": 0}, "mean_difference": 13.9, "mean_absolute_difference_as_percent_of_the_mean_size": 11.3, "mean_absolute_difference_in_changes_between_members_as_percent_of_their_mean_size": 8.5}, "PBEsol against r²SCAN+rVV10": {"on_each_member's_sign": {"agree": 2, "disagree": 0}, "on_each_pair's_order": {"agree": 1, "disagree": 0}, "mean_difference": 4.0, "mean_absolute_difference_as_percent_of_the_mean_size": 3.3, "mean_absolute_difference_in_changes_between_members_as_percent_of_their_mean_size": 26.4}, "LDA against r²SCAN+rVV10": {"on_each_member's_sign": {"agree": 2, "disagree": 0}, "on_each_pair's_order": {"agree": 1, "disagree": 0}, "mean_difference": 0.45, "mean_absolute_difference_as_percent_of_the_mean_size": 0.9, "mean_absolute_difference_in_changes_between_members_as_percent_of_their_mean_size": 17.8}, "HSE06 against r²SCAN+rVV10": {"on_each_member's_sign": {"agree": 2, "disagree": 0}, "on_each_pair's_order": {"agree": 1, "disagree": 0}, "mean_difference": 32.6, "mean_absolute_difference_as_percent_of_the_mean_size": 26.5, "mean_absolute_difference_in_changes_between_members_as_percent_of_their_mean_size": 33.3}}}, {"quantity": "the barrier on the lowest free path found, in meV per formula unit", "methods_and_checks": ["DFT, from structures that the learned potential PET-MAD proposed. Each semilocal functional has its own relaxations, and any other method is a single point on those of r²SCAN+rVV10. A barrier is its top over the starting state, so it leaves out the larger climb from any lower structure on the way. On a free path the rows of atoms needn't reverse in step, so its barrier depends on the cell's size. The main method is r²SCAN+rVV10. The other methods have only the saddle that is highest in the main one. Barriers have no measured values. The nearest checks against measurements follow, for r²SCAN+rVV10. The steepest slope of a uniform reversal's energy against its polarisation, on the route where it's least, against the coercive fields along c of (111) HfO2 films with Ce, Y or Zr: 7.7 times as large on 5 values (mark 50%). This missed our marks. Films switch by nuclei and moving walls."], "members": [{"member": "n = 0 (Zr32O64)", "note": "Its rows are in step at its top.", "r²SCAN+rVV10": 42.2, "r²SCAN": 40.8, "PBEsol": 41.6, "LDA": 38.3, "HSE06": 40.9}, {"member": "n = 1 (Zr30BaMoO64)", "note": "Its own record lists a doubt. On the free path HSE06 has only a point at the r²SCAN+rVV10 top, and is much lower there. Its own top may lie elsewhere on that path and be higher.", "r²SCAN+rVV10": 12.7, "r²SCAN": 9.7, "PBEsol": 13.8, "LDA": 16.0, "HSE06": 6.1}, {"member": "n = 2 (Zr28Ba2Mo2O64)", "note": "No value, as the polar phase relaxed to a structure nearer to the tetragonal phase."}], "agreement": {"margin": 2.0, "all methods": {"on_each_member's_sign": {"agree": 2, "disagree": 0}, "on_each_pair's_order": {"agree": 1, "disagree": 0}}, "r²SCAN against r²SCAN+rVV10": {"on_each_member's_sign": {"agree": 2, "disagree": 0}, "on_each_pair's_order": {"agree": 1, "disagree": 0}, "mean_difference": -2.2, "mean_absolute_difference_as_percent_of_the_mean_size": 8.0, "mean_absolute_difference_in_changes_between_members_as_percent_of_their_mean_size": 5.4}, "PBEsol against r²SCAN+rVV10": {"on_each_member's_sign": {"agree": 2, "disagree": 0}, "on_each_pair's_order": {"agree": 1, "disagree": 0}, "mean_difference": 0.25, "mean_absolute_difference_as_percent_of_the_mean_size": 3.1, "mean_absolute_difference_in_changes_between_members_as_percent_of_their_mean_size": 5.8}, "LDA against r²SCAN+rVV10": {"on_each_member's_sign": {"agree": 2, "disagree": 0}, "on_each_pair's_order": {"agree": 1, "disagree": 0}, "mean_difference": -0.3, "mean_absolute_difference_as_percent_of_the_mean_size": 13.1, "mean_absolute_difference_in_changes_between_members_as_percent_of_their_mean_size": 24.4}, "HSE06 against r²SCAN+rVV10": {"on_each_member's_sign": {"agree": 2, "disagree": 0}, "on_each_pair's_order": {"agree": 1, "disagree": 0}, "mean_difference": -3.95, "mean_absolute_difference_as_percent_of_the_mean_size": 14.4, "mean_absolute_difference_in_changes_between_members_as_percent_of_their_mean_size": 18.0}}}, {"quantity": "the polarisation that reverses by the tetragonal structure, in μC/cm²", "methods_and_checks": ["DFT, from structures that the learned potential PET-MAD proposed. Each semilocal functional has its own relaxations, and any other method is a single point on those of r²SCAN+rVV10. The nearest checks against measurements follow, for r²SCAN+rVV10. The polarisation by the tetragonal route, against spontaneous ones inferred from Y-doped HfO2 films: 12% off on 3 values (mark 20%). This met our marks. That polarisation, against √3 times the remanent one of (111) HfO2 films with Ce, Y or Zr: 2.1 times as large on 5 values (mark 20%); the changes are 46% off; 2 of 2 go the right way. This missed our marks. A remanent value counts only the part of a film that is polar and switches."], "members": [{"member": "n = 0 (Zr32O64)", "r²SCAN+rVV10": 53.7, "r²SCAN": 51.7, "PBEsol": 54.5, "LDA": 56.4}, {"member": "n = 1 (Zr30BaMoO64)", "r²SCAN+rVV10": 51.5, "r²SCAN": 44.7, "PBEsol": 52.2, "LDA": 55.6}, {"member": "n = 2 (Zr28Ba2Mo2O64)", "note": "No value, as the polar phase relaxed to a structure nearer to the tetragonal phase."}], "agreement": {"margin": 0.3, "all methods": {"on_each_member's_sign": {"agree": 2, "disagree": 0}, "on_each_pair's_order": {"agree": 1, "disagree": 0}}, "r²SCAN against r²SCAN+rVV10": {"on_each_member's_sign": {"agree": 2, "disagree": 0}, "on_each_pair's_order": {"agree": 1, "disagree": 0}, "mean_difference": -4.4, "mean_absolute_difference_as_percent_of_the_mean_size": 8.4, "mean_absolute_difference_in_changes_between_members_as_percent_of_their_mean_size": 218.2}, "PBEsol against r²SCAN+rVV10": {"on_each_member's_sign": {"agree": 2, "disagree": 0}, "on_each_pair's_order": {"agree": 1, "disagree": 0}, "mean_difference": 0.75, "mean_absolute_difference_as_percent_of_the_mean_size": 1.4, "mean_absolute_difference_in_changes_between_members_as_percent_of_their_mean_size": 4.5}, "LDA against r²SCAN+rVV10": {"on_each_member's_sign": {"agree": 2, "disagree": 0}, "on_each_pair's_order": {"agree": 1, "disagree": 0}, "mean_difference": 3.4, "mean_absolute_difference_as_percent_of_the_mean_size": 6.5, "mean_absolute_difference_in_changes_between_members_as_percent_of_their_mean_size": 63.6}}}, {"quantity": "the polarisation that reverses across the cation planes, in μC/cm²", "methods_and_checks": ["DFT, from structures that the learned potential PET-MAD proposed. Each semilocal functional has its own relaxations, and any other method is a single point on those of r²SCAN+rVV10. The nearest checks against measurements follow, for r²SCAN+rVV10. The polarisation by the tetragonal route, against spontaneous ones inferred from Y-doped HfO2 films: 12% off on 3 values (mark 20%). This met our marks. That polarisation, against √3 times the remanent one of (111) HfO2 films with Ce, Y or Zr: 2.1 times as large on 5 values (mark 20%); the changes are 46% off; 2 of 2 go the right way. This missed our marks. A remanent value counts only the part of a film that is polar and switches."], "members": [{"member": "n = 0 (Zr32O64)", "r²SCAN+rVV10": 66.5, "r²SCAN": 67.8, "PBEsol": 66.2, "LDA": 66.1}, {"member": "n = 1 (Zr30BaMoO64)", "r²SCAN+rVV10": 67.4, "r²SCAN": 73.8, "PBEsol": 67.3, "LDA": 65.9}, {"member": "n = 2 (Zr28Ba2Mo2O64)", "note": "No value, as the polar phase relaxed to a structure nearer to the tetragonal phase."}], "agreement": {"margin": 0.3, "all methods": {"on_each_member's_sign": {"agree": 2, "disagree": 0}, "on_each_pair's_order": {"agree": 0, "disagree": 0, "too_close_to_tell": 1}}, "r²SCAN against r²SCAN+rVV10": {"on_each_member's_sign": {"agree": 2, "disagree": 0}, "on_each_pair's_order": {"agree": 1, "disagree": 0}, "mean_difference": 3.85, "mean_absolute_difference_as_percent_of_the_mean_size": 5.8, "mean_absolute_difference_in_changes_between_members_as_percent_of_their_mean_size": 566.7}, "PBEsol against r²SCAN+rVV10": {"on_each_member's_sign": {"agree": 2, "disagree": 0}, "on_each_pair's_order": {"agree": 1, "disagree": 0}, "mean_difference": -0.2, "mean_absolute_difference_as_percent_of_the_mean_size": 0.3, "mean_absolute_difference_in_changes_between_members_as_percent_of_their_mean_size": 22.2}, "LDA against r²SCAN+rVV10": {"on_each_member's_sign": {"agree": 2, "disagree": 0}, "on_each_pair's_order": {"agree": 0, "disagree": 0, "too_close_to_tell": 1}, "mean_difference": -0.95, "mean_absolute_difference_as_percent_of_the_mean_size": 1.4, "mean_absolute_difference_in_changes_between_members_as_percent_of_their_mean_size": 122.2}}}]}